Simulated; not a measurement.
{"subject": "ZnO with Cr on 2.78% of the Zn sites (1.2×10²¹ cm⁻³)", "series": ["Dopants on 2.78% of the Zn sites of ZnO (1.2×10²¹ cm⁻³)", "Cr on Zn in ZnO"], "host": {"name": "ZnO", "space_group": "P6_3mc", "conventional_vectors_ang": {"a": [3.235, 0.0, 0.0], "b": [-1.618, 2.802, 0.0], "c": [0.0, 0.0, 5.212]}, "about": "Its lattice was relaxed beforehand in our DFT code, with r²SCAN.", "conduction_edge_at": "Γ", "valence_edge_at": "Γ"}, "cell": {"about": "One neutral dopant in a periodic cell with the undoped lattice, so the dopants form an ordered array, all of them substitutional, with no pairs, clusters or compensating defects. It doesn't show whether so much can be dissolved, or how much of it would be active in a real sample. In particular, one neutral dopant can't form a negative DX centre by taking another's electron.", "formula": "Zn35O36Cr", "nearest_dopants_apart_ang": 9.7, "vectors_ang": [[9.706, 0.0, 0.0], [4.853, 8.406, 0.0], [0.0, 0.0, 10.423]]}, "structure": {"method": "r²SCAN in VASP 6.6.1 (our patched build), on a k-mesh of 3×3×3, through Γ, with our own optimiser. PBEsol first relaxed 7 starts with no symmetry in a cell of 72 atoms: the dopant on its site, with its neighbours moved out or in, with a bond broken in either of two ways, and shaken. r²SCAN then relaxed the lowest few there, each with the symmetry that it nearly had, and the best once more with no symmetry and a bond stretched. That search was repeated in a cell of 32 atoms, where free electrons cost more, and its best form, if new, was tried too. A form with less symmetry is taken only if it's lower by about 0.03 eV. In r²SCAN, a dopant whose valence differs from the replaced atom's began with a moment, and unless one is given lost it, or was lower without it. A hybrid's own relaxation, which wasn't run, might trap a carrier that this leaves free.", "known_error": "The search can miss a lower form for a dopant with two or more spare electrons. ", "site": "Zn site, beside 4 O", "point_group": "m", "keeps_the_site's_symmetry": false, "dopant's_move_ang": 0.07, "bonds_ang": ["O 1.915", "O 1.941", "O 1.941", "O 1.976"], "moment_bohr_magnetons": 3.33, "the_replaced_atom's_bonds_ang": ["O 1.971", "O 1.971", "O 1.971", "O 1.978"], "atoms_near_the_dopant_ang": ["Cr 0.000 0.000 0.000", "O 0.000 -0.060 1.914", "O -1.575 -0.993 -0.548", "O 1.575 -0.993 -0.548", "O 0.000 1.890 -0.577", "O 0.000 -0.032 -3.128", "Zn 0.000 1.869 -2.583", "Zn -1.628 -0.996 -2.569", "Zn 1.628 -0.996 -2.569", "Zn 0.000 1.823 2.655", "Zn 1.650 2.794 0.055", "Zn -1.650 2.794 0.055", "Zn 3.246 -0.056 0.051", "Zn -3.246 -0.056 0.051", "Zn 1.621 -1.003 2.659", "Zn -1.621 -1.003 2.659", "Zn -1.605 -2.882 0.065", "Zn 1.604 -2.882 0.065", "O 3.223 1.804 -0.584", "O -3.224 1.804 -0.584", "O 1.618 2.742 2.026", "O -1.618 2.742 2.026", "O 3.227 -0.065 2.023", "O -3.227 -0.065 2.023", "O 0.000 -3.805 -0.586", "O -1.611 -2.863 2.034", "O 1.610 -2.863 2.034"], "other_forms": [{"energy_over_it_eV": 0.08, "site": "Zn site, beside 4 O", "point_group": "3m", "keeps_the_site's_symmetry": true, "dopant's_move_ang": 0.03, "bonds_ang": ["O 1.926", "O 1.987", "O 1.987", "O 1.987"], "moment_bohr_magnetons": 3.53}], "notes": ["Another site or form lies close, and the other methods might prefer it."]}, "lattice_strain": {"method": "r²SCAN in VASP 6.6.1 (our patched build): the doped cell's stress, less the undoped cell's and corrected for the plane waves' cutoff and the forces left on its atoms, over the host's stiffness. This is the strain that would free the cell, to first order, averaged over the dopant's orientations. It includes the free carriers' own effect. The bands below are at the undoped lattice, and the gap's further change is the undoped host's under this strain, in r²SCAN.", "known_error": "Against measured lattices, for 17 dopants in Si, Ge, diamond, GaAs, GaSb and two oxides, the median error in the strain over the dopants' density was 0.25 Å³, or 9%, with every sign right, which passed our check. In those oxides, Nb's in SrTiO₃ was 1% too large, and Sn's in In₂O₃ 37% too small. It has no layered host. ", "mean_linear_strain_percent": 0.127, "by_axis_percent": {"across c": 0.238, "along c": -0.095}, "linear_strain_over_the_dopants'_density_ang3": 1.08, "gap's_further_change_eV": -0.002}, "bands": {"method": "Each method is a self-consistent run in VASP 6.6.1 (our patched build) on the structure above, with a Gaussian smearing of 0.08 eV and no spin–orbit coupling. Our own script unfolds its orbitals by projecting them on the host's Bloch states. A doped cell's band edge is where most of the weight of the host's edge state has gone, so the dopant's own states may lie in the gap beyond it. Where the dopant splits degenerate states, an edge or valley is the mean of those that fold onto one k-point of the cell. Changes are from the same cell with no dopant, and an edge's own shift is against the mean potential at the cores of the host's atoms beyond the dopant's neighbours. A share on an atom is that of the weight within all the atoms' spheres. Carriers count as free where over half of their orbital (or 35%, if that gives a whole number of them) lies on the host's few states nearest the edge, or nearly all on its nearest dozen, and the edge itself holds some. Two filled orbitals that share one such state evenly count as one. The plane waves reach 430 eV, with the PAW files Cr_sv_GW, O_GW and Zn_GW. The structure and its strain were calculated with Cr_pv. The undoped host's Fermi surface for that many carriers comes from fine k-meshes of its primitive cell, in the same method, at 0 K, and gives the rigid bands' values. The unfolded band's shift and slope at one pair of k-points then give the values with the dopant, and those with the same carriers in a uniform background in its place. Those points lie away from the array's Bragg planes, on HSE06's surface for the nearest of 0.5, 1, 2 or 3 carriers in the cell. An ordered array also slows an orbital just by mixing in the host's states that it folds nearby, as a random alloy wouldn't. So the slope is divided by that which the same mixture of up to 14 of the nearest would have in the rigid bands. The Fermi level and the edges keep the array's repulsion between those states, except among nearly level ones, whose mean is taken. The optical mass is ne²/ε₀ωp², with ωp unscreened, so a measured plasma edge lies lower by about √ε∞. It has no enhancement by phonons. None of these functionals has the carriers' dynamical screening, which narrows a real doped crystal's gap, and only the hybrid has part of their exchange. The absorption edge is the lowest vertical transition that the carriers don't block, whether or not it's allowed, with no excitons or band tails. The band that holds no carriers is taken to shift as its edge does. The array folds host states near the conduction edge onto each other, and the dopant's self-consistent potential mixes them. The scattering potential is the root-mean-square matrix element between those that first become nearly level, about 1.05 eV from the edge and 0.60 Å⁻¹ apart, times the cell's volume. Where a second band is nearly level at the same wavevector, the mean includes the element with it too, which may be zero by symmetry. In the Born approximation the rate of scattering between them goes as its square. It isn't a mobility, and says nothing of scattering between other states. It's left out where the dopant mixes them strongly with further levels. Levels are from the doped cell's valence edge, and their ranges are over the k-points that were run. The dopant's own are the states with over a quarter of their weight on it, within the energies that were looked at.", "known_error": "The masses missed our check against measured plasma energies: for 10 pairs of host and dopant, HSE06's median error was 32%, and the meta-GGAs' 19 to 34%. In HSE06, Mo in In₂O₃ got no mass, and counts as a miss. P in Ge was within 1%, Sn in In₂O₃ about 10% too light, C in GaAs 45% too heavy, and Nb in SrTiO₃ 65% too light. Two labs' masses for Al in ZnO themselves differ by a factor of 1.8. The rise of the absorption edge, or of the Fermi level over the valence edge, missed our check: for 10 donors in oxides and GaN, HSE06's was always above the measured one, by a median of 0.24 eV, or 82%, and the meta-GGAs' by 0.23 to 0.29 eV. It had the right order in 39 of the 41 pairs of one lab's samples that differ by over 0.05 eV. The gap's narrowing by carriers missed our check: for Si in β-Ga₂O₃ and Zn in GaAs, HSE06 gave only about 12% of that inferred from measurements, and the meta-GGAs about 5%. Which of a dopant's carriers are bound, and its own levels, weren't checked against measurements, and one dopant in a cell can't be a mixture of charge states. Mo on 6.25% of In₂O₃'s In sites has no free electrons here in HSE06, though measured Mo-doped films have 2 to 5×10²⁰ cm⁻³. In our tests on F in ZnO and Al in Si, a cutoff of 620 eV with finer grids moved the meta-GGAs' change of gap, Fermi level and mass by at most 1%. For Al in 54 atoms of Si, a finer k-mesh moved HSE06's by 3%, 1% and under 1%. The array's shape matters. For 147 dopants in two shapes of cell, scaled to one concentration, r²SCAN's change of gap differed by a median of 0.012 eV (28% of it), and for one in ten by over 0.04 eV, or more than its own size. Between two shapes of cell, for 120 donors and acceptors in r²SCAN, the dopant's effect on the Fermi level differed by a median of 0.006 eV (2% of its depth), and for one in ten by over 0.04 eV (9%). Its effect on the mass differed by under 4% of the mass for nine in ten. ", "HSE06, a screened hybrid": {"k_mesh": "2×2×2, shifted off Γ", "spin": "It was started with a moment, and the array's moments are all parallel. An edge's level is the two spins' mean.", "outcome": "States that aren't host-like lie at the Fermi level and pin it, so each dopant gives about 0.46 free electrons to the host's conduction band, or 5.4×10²⁰ cm⁻³. That is our estimate of what the band holds once it has one Fermi level with those states, whose own levels are held fixed. The run's coarse k-mesh counts 0.50. It's more sensitive still to the dopant's bonds, which are r²SCAN's in every method. ", "moment_bohr_magnetons": {"cell": 3.5, "in_the_dopant's_sphere": 3.02, "in_its_neighbours'": 0.04}, "undoped_gap_eV": 2.514, "gap_change_eV": 0.005, "conduction_edge": {"shift_eV": -0.055, "weight_kept_percent": 99, "on_the_dopant_percent": 0.5, "minority_spin_over_majority_eV": 0.027}, "valence_edge": {"shift_eV": -0.06, "weight_kept_percent": 85, "on_the_dopant_percent": 0.7, "minority_spin_over_majority_eV": 0.025}, "free_electrons": {"with_the_dopant": {"fermi_level_above_the_conduction_edge_eV": 0.777, "fermi_level_above_the_valence_edge_eV": 3.296, "absorption_edge's_rise_eV": 0.853}, "undoped_with_rigid_bands": {"fermi_level_above_the_conduction_edge_eV": 0.777, "absorption_edge's_rise_eV": 0.863, "optical_mass_in_electron_masses": 0.378, "optical_mass_by_axis": {"across c": 0.383, "along c": 0.368}, "unscreened_plasma_energy_eV": 1.4, "states_at_the_fermi_level_per_eV_cm3": 1.3e+21}}, "scattering_potential_for_electrons_eV_ang3": 38.0, "impurity_bands_in_the_gap": [{"spin": "majority", "mean_eV": 0.42, "range_eV": [0.38, 0.46], "filled_percent": 100, "on_the_dopant_percent": 66, "on_its_neighbours_percent": 20, "can_hold_electrons": 2}, {"spin": "majority", "mean_eV": 1.56, "range_eV": [1.48, 1.63], "filled_percent": 100, "on_the_dopant_percent": 68, "on_its_neighbours_percent": 23, "can_hold_electrons": 1}], "dopant's_own_levels": [{"shell": "d", "lies": "in the gap", "spin": "majority", "mean_eV": 0.42, "range_eV": [0.38, 0.46], "filled_percent": 100, "on_the_dopant_percent": 66}, {"shell": "d", "lies": "in the gap", "spin": "majority", "mean_eV": 1.56, "range_eV": [1.48, 1.63], "filled_percent": 100, "on_the_dopant_percent": 68}, {"shell": "d", "lies": "in the conduction band", "spin": "majority", "mean_eV": 3.24, "range_eV": [3.21, 3.31], "filled_percent": 64, "on_the_dopant_percent": 77}, {"shell": "d", "lies": "in the conduction band", "spin": "majority", "mean_eV": 4.78, "range_eV": [4.75, 4.84], "filled_percent": 0, "on_the_dopant_percent": 74}], "energies_looked_at_eV": [-1.2, 6.0], "notes": ["We couldn't follow the unfolded band at the sampled k-points, where the dopant mixes strongly with it or another band crosses it, so it's given no mass, and its Fermi level takes the host's band as rigid beyond the edge."]}, "r²SCAN, a meta-GGA": {"k_mesh": "4×4×4, shifted off Γ", "spin": "It was started with a moment, and the array's moments are all parallel. An edge's level is the two spins' mean.", "outcome": "States that aren't host-like lie at the Fermi level and pin it, so each dopant gives about 0.7 free electrons to the host's conduction band, or 8.2×10²⁰ cm⁻³. That is our estimate of what the band holds once it has one Fermi level with those states, whose own levels are held fixed. The run's coarse k-mesh counts 0.71. It's more sensitive still to the dopant's bonds, which are r²SCAN's in every method. ", "moment_bohr_magnetons": {"cell": 3.37, "in_the_dopant's_sphere": 2.85, "in_its_neighbours'": 0.06}, "undoped_gap_eV": 1.232, "gap_change_eV": 0.055, "conduction_edge": {"shift_eV": 0.006, "weight_kept_percent": 98, "on_the_dopant_percent": 1.0, "minority_spin_over_majority_eV": 0.03}, "valence_edge": {"shift_eV": -0.049, "weight_kept_percent": 84, "on_the_dopant_percent": 0.6, "minority_spin_over_majority_eV": 0.018}, "free_electrons": {"with_the_dopant": {"fermi_level_above_the_conduction_edge_eV": 1.025, "fermi_level_above_the_valence_edge_eV": 2.313, "absorption_edge's_rise_eV": 1.175}, "undoped_with_rigid_bands": {"fermi_level_above_the_conduction_edge_eV": 1.025, "absorption_edge's_rise_eV": 1.131, "optical_mass_in_electron_masses": 0.43, "optical_mass_by_axis": {"across c": 0.436, "along c": 0.417}, "unscreened_plasma_energy_eV": 1.63, "states_at_the_fermi_level_per_eV_cm3": 1.7e+21}, "rigid_bands'_change_with_spin_orbit_coupling": {"fermi_level's_depth_eV": 0.0, "optical_mass_percent": 0}}, "impurity_bands_in_the_gap": [{"spin": "majority", "mean_eV": 0.4, "range_eV": [0.36, 0.44], "filled_percent": 100, "on_the_dopant_percent": 70, "on_its_neighbours_percent": 17, "can_hold_electrons": 2}], "dopant's_own_levels": [{"shell": "d", "lies": "in the gap", "spin": "majority", "mean_eV": 0.4, "range_eV": [0.36, 0.44], "filled_percent": 100, "on_the_dopant_percent": 70}, {"shell": "d", "lies": "in the conduction band", "spin": "majority", "mean_eV": 1.45, "range_eV": [1.37, 1.54], "filled_percent": 100, "on_the_dopant_percent": 70}, {"shell": "d", "lies": "in the conduction band", "spin": "majority", "mean_eV": 2.3, "range_eV": [2.23, 2.38], "filled_percent": 51, "on_the_dopant_percent": 70}, {"shell": "d", "lies": "in the conduction band", "spin": "majority", "mean_eV": 2.59, "range_eV": [2.38, 2.89], "filled_percent": 2, "on_the_dopant_percent": 68}, {"shell": "d", "lies": "in the conduction band", "spin": "minority", "mean_eV": 4.56, "range_eV": [3.98, 5.37], "filled_percent": 0, "on_the_dopant_percent": 66}], "energies_looked_at_eV": [-1.2, 4.8], "notes": ["We couldn't follow the unfolded band at the sampled k-points, where the dopant mixes strongly with it or another band crosses it, so it's given no mass, and its Fermi level takes the host's band as rigid beyond the edge."]}, "TASK, a meta-GGA made for band gaps": {"k_mesh": "4×4×4, shifted off Γ", "spin": "It was started with a moment, and the array's moments are all parallel. An edge's level is the two spins' mean.", "outcome": "States that aren't host-like lie at the Fermi level and pin it, so each dopant gives about 0.26 free electrons to the host's conduction band, or 3.1×10²⁰ cm⁻³. That is our estimate of what the band holds once it has one Fermi level with those states, whose own levels are held fixed. The run's coarse k-mesh counts 0.32. It's more sensitive still to the dopant's bonds, which are r²SCAN's in every method. ", "moment_bohr_magnetons": {"cell": 3.66, "in_the_dopant's_sphere": 3.19, "in_its_neighbours'": -0.06}, "undoped_gap_eV": 2.069, "gap_change_eV": 0.074, "conduction_edge": {"shift_eV": 0.019, "weight_kept_percent": 98, "on_the_dopant_percent": 0.8, "minority_spin_over_majority_eV": 0.055}, "valence_edge": {"shift_eV": -0.055, "weight_kept_percent": 89, "on_the_dopant_percent": 0.5, "minority_spin_over_majority_eV": 0.021}, "free_electrons": {"with_the_dopant": {"fermi_level_above_the_conduction_edge_eV": 0.555, "fermi_level_above_the_valence_edge_eV": 2.697, "absorption_edge's_rise_eV": 0.676}, "undoped_with_rigid_bands": {"fermi_level_above_the_conduction_edge_eV": 0.549, "absorption_edge's_rise_eV": 0.607, "optical_mass_in_electron_masses": 0.353, "optical_mass_by_axis": {"across c": 0.359, "along c": 0.344}, "unscreened_plasma_energy_eV": 1.09, "states_at_the_fermi_level_per_eV_cm3": 9.8e+20}}, "conduction_band_at_the_level_that_0.5_electrons_for_each_dopant_would_reach": {"slope_over_the_undoped_band's": 0.9, "with_only_the_seven_nearest_put_down_to_the_array": 0.9, "with_the_array's_own_slowing": 0.9, "weight_kept_percent": 88, "on_the_dopant_percent": 10.0, "mostly_in_its_shell": "d", "on_the_replaced_atom_when_undoped_percent": 1.3}, "impurity_bands_in_the_gap": [{"spin": "majority", "mean_eV": 1.3, "range_eV": [1.28, 1.32], "filled_percent": 100, "on_the_dopant_percent": 79, "on_its_neighbours_percent": 13, "can_hold_electrons": 2}], "dopant's_own_levels": [{"shell": "d", "lies": "in the gap", "spin": "majority", "mean_eV": 1.3, "range_eV": [1.28, 1.32], "filled_percent": 100, "on_the_dopant_percent": 79}, {"shell": "d", "lies": "in the conduction band", "spin": "majority", "mean_eV": 2.5, "range_eV": [2.25, 2.76], "filled_percent": 82, "on_the_dopant_percent": 74}, {"shell": "d", "lies": "in the conduction band", "spin": "majority", "mean_eV": 3.29, "range_eV": [3.25, 3.31], "filled_percent": 0, "on_the_dopant_percent": 69}, {"shell": "d", "lies": "in the conduction band", "spin": "majority", "mean_eV": 3.33, "range_eV": [3.27, 3.36], "filled_percent": 0, "on_the_dopant_percent": 69}], "energies_looked_at_eV": [-1.1, 5.6], "notes": ["The sampled k-points lie too far beyond this Fermi surface to give a mass with the dopant."]}, "LAK, a meta-GGA made for gaps and bonding": {"k_mesh": "4×4×4, shifted off Γ", "spin": "It was started with a moment, and the array's moments are all parallel. An edge's level is the two spins' mean.", "outcome": "States that aren't host-like lie at the Fermi level and pin it, so each dopant gives about 0.78 free electrons to the host's conduction band, or 9.2×10²⁰ cm⁻³. That is our estimate of what the band holds once it has one Fermi level with those states, whose own levels are held fixed. The run's coarse k-mesh counts 0.67. It's more sensitive still to the dopant's bonds, which are r²SCAN's in every method. ", "moment_bohr_magnetons": {"cell": 3.41, "in_the_dopant's_sphere": 2.88, "in_its_neighbours'": 0.1}, "undoped_gap_eV": 1.465, "gap_change_eV": 0.076, "conduction_edge": {"shift_eV": 0.024, "weight_kept_percent": 72, "on_the_dopant_percent": 14.0, "split_in_the_majority_spin_between": [{"shift_eV": -0.035, "weight_percent": 27}, {"shift_eV": 0.02, "weight_percent": 72}], "minority_spin_over_majority_eV": 0.01}, "valence_edge": {"shift_eV": -0.051, "weight_kept_percent": 83, "on_the_dopant_percent": 0.8, "minority_spin_over_majority_eV": 0.02}, "free_electrons": {"with_the_dopant": {"fermi_level_above_the_conduction_edge_eV": 0.961, "fermi_level_above_the_valence_edge_eV": 2.501, "absorption_edge's_rise_eV": 1.133, "optical_mass_in_electron_masses": 0.516, "unscreened_plasma_energy_eV": 1.57}, "undoped_with_rigid_bands": {"fermi_level_above_the_conduction_edge_eV": 1.045, "absorption_edge's_rise_eV": 1.159, "optical_mass_in_electron_masses": 0.442, "optical_mass_by_axis": {"across c": 0.447, "along c": 0.431}, "unscreened_plasma_energy_eV": 1.69, "states_at_the_fermi_level_per_eV_cm3": 1.8e+21}}, "conduction_band_at_the_level_that_0.5_electrons_for_each_dopant_would_reach": {"slope_over_the_undoped_band's": 0.87, "with_only_the_seven_nearest_put_down_to_the_array": 0.87, "with_the_array's_own_slowing": 0.86, "weight_kept_percent": 82, "on_the_dopant_percent": 13.0, "mostly_in_its_shell": "d", "on_the_replaced_atom_when_undoped_percent": 1.3}, "scattering_potential_for_electrons_eV_ang3": 39.0, "impurity_bands_in_the_gap": [{"spin": "majority", "mean_eV": 0.35, "range_eV": [0.31, 0.38], "filled_percent": 100, "on_the_dopant_percent": 68, "on_its_neighbours_percent": 17, "can_hold_electrons": 2}, {"spin": "majority", "mean_eV": 1.43, "range_eV": [1.34, 1.5], "filled_percent": 100, "on_the_dopant_percent": 71, "on_its_neighbours_percent": 20, "can_hold_electrons": 1}], "dopant's_own_levels": [{"shell": "d", "lies": "in the gap", "spin": "majority", "mean_eV": 0.35, "range_eV": [0.31, 0.38], "filled_percent": 100, "on_the_dopant_percent": 68}, {"shell": "d", "lies": "in the gap", "spin": "majority", "mean_eV": 1.42, "range_eV": [1.34, 1.5], "filled_percent": 100, "on_the_dopant_percent": 71}, {"shell": "d", "lies": "in the conduction band", "spin": "majority", "mean_eV": 2.48, "range_eV": [2.43, 2.55], "filled_percent": 55, "on_the_dopant_percent": 72}, {"shell": "d", "lies": "in the conduction band", "spin": "majority", "mean_eV": 2.84, "range_eV": [2.55, 3.13], "filled_percent": 2, "on_the_dopant_percent": 70}, {"shell": "d", "lies": "in the conduction band", "spin": "minority", "mean_eV": 4.88, "range_eV": [4.29, 5.64], "filled_percent": 0, "on_the_dopant_percent": 67}], "energies_looked_at_eV": [-1.2, 5.0], "notes": ["The mass with the dopant is rough, and may change much with the cell, since the band keeps only 66% of its weight at the sampled k-points."]}, "agreement": "The methods disagree on the number of free carriers. At the undoped lattice the gap changes by no more than 0.01 eV in HSE06, and widens in r²SCAN, TASK and LAK."}, "run_times": ["PBEsol relaxation of a doped cell in VASP, 6 runs (72 atoms): 562 to 3,278 s each on 16 vCPUs (AMD EPYC, Intel Xeon).", "PBEsol relaxation of a doped cell in VASP, 8 runs (32 to 72 atoms): 190 to 565 s each on 8 vCPUs (AMD EPYC, Intel Xeon).", "r²SCAN relaxation of a doped cell in VASP, 7 runs (32 to 72 atoms): 2,540 to 10,058 s each on 32 vCPUs (AMD EPYC, Intel Xeon).", "r²SCAN relaxation of a doped cell in VASP, 2 runs (32 atoms): 1,213 to 1,233 s each on 16 vCPUs (Intel Xeon).", "r²SCAN stress of the doped cell in VASP (72 atoms): 6,782 s on 32 vCPUs (AMD EPYC).", "r²SCAN stress of the undoped cell in VASP (72 atoms): 1,327 s on 16 vCPUs (AMD EPYC).", "r²SCAN bands of the doped cell in VASP (72 atoms): 1,665 s on 32 vCPUs (AMD EPYC).", "r²SCAN bands of the undoped cell in VASP (72 atoms): 397 s on 32 vCPUs (AMD EPYC).", "r²SCAN bands of the undoped cell with carriers in a uniform background in VASP (72 atoms): 631 s on 32 vCPUs (AMD EPYC).", "TASK bands of the doped cell in VASP (72 atoms): 3,073 s on 32 vCPUs (AMD EPYC).", "TASK bands of the undoped cell in VASP (72 atoms): 728 s on 32 vCPUs (AMD EPYC).", "LAK bands of the doped cell in VASP (72 atoms): 1,611 s on 32 vCPUs (AMD EPYC).", "LAK bands of the undoped cell in VASP (72 atoms): 708 s on 32 vCPUs (AMD EPYC).", "HSE06 bands of the doped cell in VASP (72 atoms): 14,892 s on 32 vCPUs (Intel Xeon).", "HSE06 bands of the undoped cell in VASP (72 atoms): 4,231 s on 32 vCPUs (AMD EPYC)."]}